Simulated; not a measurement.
{"formula": "CuNiCo4S8", "space_group": "F-43m", "property": "magnetic moments under pressure", "method": {"name": "r²SCAN, from cells of slightly less and more volume with the shape and atoms relaxed, at 0 K", "program": "dft", "known_error": "In our tests of r²SCAN on three strongly magnetic metals, the net moment's fall with pressure was within 12% of the measured one in two of them, but three times too small in YFe₂, and in 29 crystals whose d ln m/d ln V was 1 or more, another meta-GGA found no magnetic order in half, and typically differed by a factor of two in the rest."}, "notes": ["The remaining notes are on the crystal's structure and ground state.", "Without a U, r²SCAN can turn an insulating sulfide or selenide with moments into a metal, as r²SCAN did GaV₄S₈ in our tests, though most such metals had no gap in HSE06 either."], "caution": "The crystal's structure or ground state is in some doubt; see the notes after the results.", "values": {"log_moment_slope_with_log_volume": 10.6, "hydrostatic_bulk_modulus_GPa": 109}, "structure": {"cell": {"a": 9.388}, "sites": [["Cu", "4a", 0, 0, 0], ["Ni", "4c", 0.25, 0.25, 0.25], ["Co", "16e", 0.6257, 0.6257, 0.6257], ["S", "16e", 0.3849, 0.3849, 0.3849], ["S", "16e", 0.8629, 0.8629, 0.8629]], "relaxed_in": "r²SCAN", "starting_structure": "a calculated one from the Materials Project"}, "ground_state": {"method": "r²SCAN", "program": "dft", "energy_above_hull_meV_per_atom": 2, "magnetic_order": "antiferromagnetic"}, "notes_on_the_results": {"notes": ["With 2% less and more volume (steps of 0.02 in ln V), and the shape and atoms relaxed, in the same magnetic order, the pressure changes by +2.23 and −2.11 GPa, which is a bulk modulus of 109 GPa.", "The integral of the spin density's size, which is 0.10 μB per atom, changes by −25.32% when squeezed and by +16.97% when stretched, so d ln m/d ln V is 10.57.", "The remaining notes are on the crystal's structure and ground state.", "Only some starts reach its moments, and DFT often gives such a metal moments that the real one lacks, so this one's may not be real."]}, "run_times": {"this_property": ["r²SCAN relaxation in a fixed cell, 6 runs (28 atoms, 256 k-points, spin-polarised): from 59 s (1 step) to 1.9 min (3 steps) on 16 vCPUs (AMD EPYC), summing to 8.1 min."]}}